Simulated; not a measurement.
{"material": "amorphous SiO₂/largely crystalline HfO₂ with an oxide layer of 50% La and 50% Ta", "family": "dipole layers between amorphous silica and largely crystalline hafnia", "design": {"dopant": "La", "codopant": "Ta", "share": 50}, "added_cations_1e14_per_cm2": {"La": 3.63, "Ta": 3.63}, "method": "Learned potentials made this structure. NEP89 quenched the two films, and PET-MAD relaxed them, and then, with every mass set to 25 u, melted the middle of the stack at 5000 K, held it at 3200 K for 4.5 ps, cooled it to 1400 K in 9 ps and then to 100 K, and relaxed it. r²SCAN at 500 eV (PAW, Γ point, dipole correction) then relaxed it for up to 12 steps, towards 0.12 eV/Å. Atoms tagged 0 stayed where the potentials put them, and those tagged 2 moved as one body. The undoped stacks' and crystalline oxides' values were calculated beforehand in the DFT code, with the same PAW files. A threshold shift is the vacuum step of a blank, which is the same stack with a layer of HfO₂, less this stack's.", "check_against_measurements": "This method missed its check: for six elements, differences between mean shifts were 0.32 V off, where 0.25 was allowed and predicting no change gives 0.44. That supports a large change's direction, and not its size. The other quantities are unchecked.", "limits": "There is no silicon channel, gate metal or fixed charge, and the layer was put at the interface by hand. The potentials have no explicit long-range electrostatics. PET-MAD's energies favour large dipoles more than r²SCAN's do, so it probably exaggerates differences between layers. The slab's free faces can set its gap. The melt's height is fixed by an assumed volume for each oxide, which the added thickness mostly repeats.", "note": "This is one small glass. Its step scatters from glass to glass by 0.6 to 1.2 V, depending on the layer, so only the mean of many is a prediction. A state's shares are as the DFT code divides it among the atoms, and another division would give other shares.", "zero_of_the_shifts": "The blank only adds HfO₂ to HfO₂, which should shift nothing, yet its vacuum step lies 0.26 ± 0.05 V from that of the stack with no layer, for an unknown cause. So the zero of these shifts is unsure by about that much, and those from the blank were mostly more negative than the measured ones.", "threshold_shift_of_all_cells_V": {"mean": -0.384, "standard_error": 0.066, "cells": 128, "mean_from_the_stack_with_no_layer": -0.119}, "r2SCAN": {"vacuum_step_hafnia_less_silica_eV": -0.937, "slab_gap_eV": 4.3, "highest_filled_state_shares": {"Si": 0.0, "O": 0.95, "Hf": 0.04, "La": 0.0, "Ta": 0.0}, "lowest_empty_state_shares": {"Si": 0.01, "O": 0.36, "Hf": 0.06, "La": 0.06, "Ta": 0.51}, "threshold_shift_V": -0.69, "largest_force_left_eV_per_angstrom": 0.095, "dopants": {"La": {"effective_coordination_number": 5.59, "oxygen_bond_angstrom": 2.435, "share_of_its_oxygens_on_Si": 0.06, "share_of_its_oxygens_on_Hf": 0.61}, "Ta": {"effective_coordination_number": 4.34, "oxygen_bond_angstrom": 1.89, "share_of_its_oxygens_on_Si": 0.18, "share_of_its_oxygens_on_Hf": 0.41}}, "Si_O_Si_bridges": 46, "oxygens_on_one_Si": 4, "O_O_bonds": 0}, "structure_from_the_learned_potentials": {"cell_angstrom": [10.5, 10.5, 30.0], "elements": "Si Si O O Si O O Si O Si Si Si O O O O Si Si O O O O Si O O O O O Si O Si O O O O O Si O Si O Si O O O O O O O O O Si O Si Si Si Si O Si O O O O O Si Si O O O O O O Si O O O O O O Hf O O O O O Hf O O Hf O Hf O O Hf O O O Hf Hf O Hf Hf O O Hf O O O O Hf Hf O Hf Hf Hf O O O O Hf O O O O O O O Hf O Hf Hf O O Hf O O O O Hf Hf Hf O Hf O O La O O O Ta La Ta Ta Ta O O O O O O O O O O O O La La O", "tags": "100111101110010111010010101001011010100111000111111010001110000100111010112212212112222221111121121222211212222121211112221111112122212121211122111111111111111111111111", "positions_angstrom": [[7.208, 4.424, 12.362], [10.06, 7.42, 6.558], [2.42, 7.739, 7.696], [3.624, 8.201, 10.05], [9.17, 2.745, 13.389], [0.631, 3.428, 9.723], [6.08, 5.931, 10.115], [6.4, 3.985, 7.104], [5.604, 10.382, 10.997], [2.286, 1.34, 12.329], [8.749, 0.082, 12.438], [7.18, 6.887, 6.252], [9.618, 8.591, 7.61], [3.922, 1.289, 12.394], [2.889, 2.609, 8.62], [0.671, 9.218, 9.776], [0.561, 3.574, 11.324], [7.388, 4.993, 9.724], [6.654, 5.325, 6.162], [0.295, 5.16, 11.619], [2.307, 5.9, 5.901], [6.117, 7.909, 5.521], [4.899, 5.406, 11.161], [0.992, 3.598, 7.094], [4.127, 4.28, 10.283], [8.722, 7.001, 5.692], [9.785, 7.589, 11.451], [6.251, 1.048, 8.668], [8.091, 9.01, 7.975], [5.661, 4.856, 12.504], [3.432, 8.661, 8.547], [1.945, 0.678, 10.863], [1.722, 0.49, 13.555], [0.709, 1.144, 8.542], [7.33, 3.814, 10.853], [4.889, 4.062, 7.674], [9.446, 6.038, 11.364], [2.571, 5.163, 8.375], [4.986, 8.916, 6.146], [1.735, 8.167, 11.962], [1.519, 0.067, 9.439], [10.193, 10.036, 11.998], [0.806, 8.001, 5.654], [0.138, 6.085, 7.319], [6.625, 2.439, 6.523], [5.651, 0.036, 13.86], [7.915, 0.756, 11.206], [8.266, 5.679, 12.442], [9.731, 2.818, 11.87], [8.785, 5.789, 9.901], [3.302, 7.962, 11.603], [2.778, 10.134, 8.539], [0.373, 8.754, 11.295], [1.266, 2.675, 8.429], [3.678, 4.028, 8.74], [6.469, 0.862, 7.043], [3.863, 6.466, 11.806], [4.832, 10.465, 12.425], [7.674, 3.374, 13.467], [7.447, 4.266, 8.304], [7.717, 10.283, 6.987], [4.834, 8.659, 7.752], [3.55, 8.438, 5.459], [6.852, 0.241, 10.035], [1.484, 5.181, 7.149], [7.299, 7.582, 7.737], [1.807, 2.92, 12.141], [7.703, 9.47, 9.469], [8.957, 1.155, 13.668], [5.354, 0.035, 6.119], [4.06, 9.039, 12.535], [2.321, 7.546, 6.082], [10.455, 9.811, 18.747], [6.936, 8.737, 15.936], [3.584, 4.408, 24.489], [6.029, 7.902, 24.537], [7.641, 0.893, 20.839], [6.349, 6.15, 22.725], [7.466, 0.903, 23.005], [2.332, 6.207, 18.906], [3.628, 6.147, 22.529], [7.715, 9.636, 18.913], [2.482, 7.958, 20.808], [8.883, 9.65, 22.528], [7.466, 4.402, 23.011], [8.837, 7.903, 24.486], [3.583, 0.903, 24.48], [2.217, 7.9, 23.007], [6.024, 0.898, 24.53], [1.346, 4.344, 18.804], [4.994, 0.951, 20.579], [7.798, 2.257, 18.645], [9.12, 9.608, 20.376], [2.365, 2.659, 15.11], [8.83, 0.905, 24.481], [10.214, 5.493, 19.066], [1.299, 8.11, 19.008], [10.131, 6.15, 24.114], [10.23, 7.861, 20.367], [2.217, 4.402, 23.011], [4.882, 9.648, 24.108], [6.348, 2.653, 22.723], [1.103, 9.651, 22.727], [3.274, 2.302, 16.898], [9.772, 9.755, 15.667], [6.028, 4.398, 24.541], [4.89, 6.726, 18.593], [8.876, 2.656, 22.529], [4.88, 6.149, 24.116], [2.214, 0.902, 23.009], [3.627, 2.658, 22.53], [8.911, 6.238, 20.37], [7.469, 7.9, 23.01], [3.948, 2.764, 20.428], [1.098, 6.15, 22.72], [10.179, 0.838, 20.732], [4.898, 4.466, 20.425], [10.219, 3.499, 14.343], [8.896, 2.514, 20.401], [8.835, 4.408, 24.486], [3.63, 9.648, 22.524], [1.097, 2.651, 22.719], [2.473, 0.893, 20.924], [5.035, 7.918, 20.803], [2.603, 4.298, 17.084], [8.137, 4.369, 20.824], [1.199, 0.906, 19.32], [7.698, 7.934, 20.911], [10.13, 9.65, 24.116], [3.861, 6.188, 20.342], [0.779, 7.898, 24.536], [0.773, 0.902, 24.538], [4.879, 2.651, 24.116], [2.313, 4.327, 20.757], [0.778, 4.398, 24.537], [7.829, 6.645, 18.72], [3.586, 7.901, 24.479], [3.865, 9.661, 20.45], [10.128, 2.651, 24.114], [6.355, 7.961, 19.257], [2.588, 2.512, 18.893], [6.385, 0.733, 19.092], [6.353, 9.649, 22.717], [8.876, 6.153, 22.528], [8.673, 5.391, 16.913], [5.176, 9.592, 18.777], [1.64, 7.937, 17.026], [5.078, 2.355, 18.4], [1.285, 4.122, 15.342], [1.855, 9.824, 15.541], [8.498, 8.639, 14.948], [5.416, 10.058, 15.678], [6.351, 3.037, 16.962], [3.857, 0.477, 16.251], [4.924, 2.954, 15.82], [6.424, 4.842, 17.166], [4.269, 8.578, 15.629], [6.536, 0.736, 16.833], [1.307, 1.146, 17.13], [8.08, 3.036, 16.128], [2.49, 9.757, 18.967], [8.079, 9.277, 13.194], [10.497, 2.713, 19.156], [9.05, 6.927, 15.158], [0.16, 4.103, 16.906], [9.396, 1.394, 16.895], [3.524, 6.523, 16.667], [2.013, 5.709, 14.866]]}, "structure_after_r2SCAN": {"cell_angstrom": [10.5, 10.5, 30.0], "elements": "Si Si O O Si O O Si O Si Si Si O O O O Si Si O O O O Si O O O O O Si O Si O O O O O Si O Si O Si O O O O O O O O O Si O Si Si Si Si O Si O O O O O Si Si O O O O O O Si O O O O O O Hf O O O O O Hf O O Hf O Hf O O Hf O O O Hf Hf O Hf Hf O O Hf O O O O Hf Hf O Hf Hf Hf O O O O Hf O O O O O O O Hf O Hf Hf O O Hf O O O O Hf Hf Hf O Hf O O La O O O Ta La Ta Ta Ta O O O O O O O O O O O O La La O", "tags": "100111101110010111010010101001011010100111000111111010001110000100111010112212212112222221111121121222211212222121211112221111112122212121211122111111111111111111111111", "positions_angstrom": [[7.191, 4.429, 12.339], [10.06, 7.42, 6.558], [2.42, 7.739, 7.696], [3.626, 8.191, 10.042], [9.149, 2.753, 13.324], [0.626, 3.456, 9.695], [6.064, 5.946, 10.098], [6.4, 3.985, 7.104], [5.606, 10.38, 10.991], [2.278, 1.374, 12.304], [8.736, 0.086, 12.402], [7.18, 6.887, 6.252], [9.618, 8.591, 7.61], [3.912, 1.313, 12.352], [2.889, 2.609, 8.62], [0.667, 9.217, 9.761], [0.553, 3.601, 11.293], [7.375, 5.009, 9.715], [6.654, 5.325, 6.162], [0.295, 5.184, 11.598], [2.307, 5.9, 5.901], [6.117, 7.909, 5.521], [4.888, 5.424, 11.152], [0.992, 3.598, 7.094], [4.123, 4.288, 10.278], [8.722, 7.001, 5.692], [9.765, 7.601, 11.434], [6.251, 1.048, 8.668], [8.091, 9.01, 7.975], [5.653, 4.882, 12.493], [3.432, 8.661, 8.547], [1.941, 0.689, 10.846], [1.695, 0.545, 13.527], [0.709, 1.144, 8.542], [7.301, 3.826, 10.83], [4.889, 4.062, 7.674], [9.436, 6.048, 11.354], [2.571, 5.163, 8.375], [4.986, 8.916, 6.146], [1.72, 8.167, 11.94], [1.515, 0.066, 9.436], [10.185, 10.046, 11.974], [0.806, 8.001, 5.654], [0.138, 6.085, 7.319], [6.625, 2.439, 6.523], [5.632, 0.084, 13.835], [7.92, 0.779, 11.169], [8.266, 5.667, 12.433], [9.717, 2.842, 11.812], [8.774, 5.794, 9.892], [3.289, 7.972, 11.594], [2.778, 10.134, 8.539], [0.358, 8.756, 11.28], [1.266, 2.675, 8.429], [3.678, 4.028, 8.74], [6.469, 0.862, 7.043], [3.853, 6.478, 11.809], [4.815, 10.485, 12.405], [7.64, 3.344, 13.409], [7.447, 4.266, 8.304], [7.717, 10.283, 6.987], [4.834, 8.659, 7.752], [3.55, 8.438, 5.459], [6.848, 0.243, 10.029], [1.484, 5.181, 7.149], [7.299, 7.582, 7.737], [1.804, 2.949, 12.091], [7.69, 9.466, 9.463], [8.947, 1.172, 13.616], [5.354, 0.035, 6.119], [4.042, 9.06, 12.516], [2.321, 7.546, 6.082], [10.378, 9.94, 18.677], [6.878, 8.835, 15.917], [3.482, 4.534, 24.392], [5.927, 8.029, 24.44], [7.546, 1.029, 20.739], [6.247, 6.277, 22.628], [7.364, 1.029, 22.908], [2.241, 6.321, 18.823], [3.526, 6.274, 22.431], [7.622, 9.758, 18.834], [2.386, 8.089, 20.71], [8.78, 9.776, 22.431], [7.364, 4.528, 22.914], [8.734, 8.029, 24.388], [3.48, 1.03, 24.383], [2.115, 8.026, 22.909], [5.922, 1.024, 24.432], [1.261, 4.465, 18.72], [4.904, 1.077, 20.472], [7.722, 2.397, 18.543], [9.028, 9.733, 20.284], [2.357, 2.792, 15.01], [8.728, 1.031, 24.384], [10.118, 5.603, 18.982], [1.207, 8.231, 18.941], [10.028, 6.276, 24.017], [10.127, 7.978, 20.269], [2.115, 4.528, 22.914], [4.78, 9.775, 24.011], [6.246, 2.779, 22.625], [1.0, 9.777, 22.63], [3.236, 2.434, 16.825], [9.708, 9.905, 15.649], [5.926, 4.524, 24.443], [4.792, 6.85, 18.506], [8.774, 2.782, 22.431], [4.777, 6.275, 24.019], [2.112, 1.029, 22.912], [3.525, 2.785, 22.433], [8.809, 6.363, 20.277], [7.367, 8.026, 22.913], [3.861, 2.891, 20.344], [0.996, 6.276, 22.622], [10.084, 0.966, 20.649], [4.803, 4.596, 20.343], [10.178, 3.482, 14.31], [8.799, 2.642, 20.308], [8.732, 4.534, 24.389], [3.528, 9.774, 22.427], [0.995, 2.777, 22.622], [2.384, 1.017, 20.83], [4.943, 8.054, 20.706], [2.501, 4.414, 16.987], [8.038, 4.492, 20.726], [1.11, 1.036, 19.251], [7.596, 8.054, 20.814], [10.027, 9.776, 24.018], [3.77, 6.316, 20.254], [0.677, 8.025, 24.439], [0.671, 1.029, 24.441], [4.777, 2.777, 24.018], [2.22, 4.45, 20.669], [0.675, 4.525, 24.439], [7.747, 6.782, 18.625], [3.484, 8.028, 24.382], [3.779, 9.795, 20.349], [10.026, 2.778, 24.016], [6.261, 8.09, 19.156], [2.508, 2.645, 18.812], [6.31, 0.861, 18.993], [6.251, 9.776, 22.62], [8.774, 6.279, 22.431], [8.614, 5.545, 16.842], [5.089, 9.725, 18.661], [1.532, 8.024, 16.958], [4.994, 2.499, 18.308], [1.241, 4.218, 15.268], [1.784, 9.934, 15.575], [8.454, 8.765, 14.94], [5.357, 10.152, 15.659], [6.282, 3.196, 16.897], [3.803, 0.626, 16.155], [4.867, 3.132, 15.743], [6.351, 4.995, 17.124], [4.185, 8.691, 15.622], [6.461, 0.881, 16.76], [1.256, 1.302, 17.053], [7.998, 3.231, 16.048], [2.41, 9.883, 18.857], [8.038, 9.308, 13.153], [10.417, 2.844, 19.088], [9.058, 7.07, 15.104], [0.074, 4.177, 16.821], [9.389, 1.624, 16.772], [3.434, 6.627, 16.581], [1.906, 5.824, 14.769]]}, "run_times": ["melt and quench of 2 cells with the learned potential PET-MAD, 64 runs (168 atoms): 2,310 to 6,753 s each on 4 vCPUs (AMD EPYC, Intel Xeon).", "r²SCAN relaxation, 128 runs (168 atoms): 128 to 709 s each on 16 vCPUs (AMD EPYC, Intel Xeon).", "HSE06 single point, 4 runs (168 atoms): 451 to 754 s each on 16 vCPUs (AMD EPYC)."]}